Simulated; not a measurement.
{"formula": "Ba2AuZn2", "space_group": "C2/m", "property": "plasma frequency and Fermi velocity", "method": {"name": "r²SCAN", "program": "The DFT code and BoltzTraP2 26.3.1", "known_error": "In our tests on 28 metals, its plasma frequencies missed the measured ones by 13% in the median and were mostly too high, most of all in the magnets Fe and FeSn, at 1.7 and 2.6 times the measured."}, "notes": ["BoltzTraP2 interpolated the bands from 1412 irreducible k-points. The sums over the Fermi surface are at 300 K, without spin–orbit coupling. The plasma frequency is Drude's, unscreened. All electrons are taken to have one mean free path λ, which isn't calculated. Correlations that make electrons heavier are left out."], "structure": {"cell": {"a": 12.067, "b": 4.588, "c": 12.373, "beta": 115.4}, "sites": [["Ba", "4i", 0.0946, 0, 0.3893], ["Ba", "4i", 0.2973, 0, 0.8587], ["Au", "4i", 0.4291, 0, 0.18], ["Zn", "4i", 0.0389, 0, 0.9157], ["Zn", "4i", 0.3911, 0, 0.384]], "relaxed_in": "r²SCAN", "starting_structure": "a calculated one from the Alexandria database"}, "values": {"plasma_frequency_eV": 2.8, "rms_fermi_velocity_1e5_m_per_s": 3.6, "resistivity_times_mean_free_path_1e-16_ohm_m2": 24.6, "lowest_plasma_frequency_eV": 2.22, "highest_plasma_frequency_eV": 3.06, "resistivity_times_mean_free_path_along_best_axis_1e-16_ohm_m2": 21.3, "resistivity_times_mean_free_path_along_worst_axis_1e-16_ohm_m2": 34.5}, "ground_state": {"method": "r²SCAN", "program": "dft", "energy_above_hull_meV_per_atom": 39, "magnetic_order": "none"}, "notes_on_the_results": {"notes": ["The plasma frequency is 3.06 eV along b, 3.04 at 6° from the normal to the ab plane and 2.22 at 6° from a, with a root mean square of 2.80. On their own k-mesh, these sums have 0.72 states per eV and atom at the Fermi level.", "The resistivity times λ is 21.3 × 10⁻¹⁶ Ω m² at 6° from the normal to the ab plane, 21.7 along b and 34.5 at 6° from a, with a harmonic mean of 24.6."]}, "run_times": {"this_property": ["r²SCAN single point with band energies, 7 runs (10 atoms, 180 k-points): from 13 s (bands at 69 k-points) to 60 s (bands at 1,412 k-points) on 16 vCPUs (AMD EPYC), summing to 3.8 min.", "BoltzTraP2, band interpolation and Boltzmann transport, 4 runs (10 atoms, 7 bands): from 3 s (69 irreducible k-points) to 9 s (1,412 irreducible k-points) on 4 vCPUs (AMD EPYC), summing to 20 s.", "Together these used 61 vCPU-minutes."]}}